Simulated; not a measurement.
{"formula": "RbPu4O12", "space_group": "C2/m", "property": "band gap", "method": {"name": "HSE06, without phonons or spin–orbit coupling", "program": "dft", "known_error": "We have no test on such magnets, and in our tests on four magnetic dioxides of actinides HSE06 missed the measured gap by 0.3 eV on average."}, "notes": ["Whether the gap is direct is left open, since the calculated cell is nearly 4 copies of a smaller one, whose bands it folds together.", "Spin–orbit coupling, which is left out, splits a partly filled f shell, and may change this gap markedly.", "The remaining notes are on the crystal's structure and ground state.", "A partly filled 5f shell has several states in r²SCAN, and a calculation can end in one that is up to 0.1 eV per atom above the lowest, with another gap and another ranking of the magnetic orders. An order of the 5f electrons can distort a crystal far more here than it really does: in our tests it strained a cubic one by 3.5%.", "r²SCAN puts the filled 5f levels of plutonium too high and the empty ones too low, so the real gap may be much wider than r²SCAN's, as it was by 1.5 to 2 eV in our tests of three dioxides.", "r²SCAN can choose the wrong magnetic order, or give one to a crystal that really has none."], "caution": "The crystal's structure or ground state is in some doubt; see the notes after the results.", "structure": {"cell": {"a": 8.427, "b": 11.804, "c": 7.32, "beta": 124.54}, "sites": [["Rb", "2a", 0, 0, 0], ["Pu", "2c", 0, 0, 0.5], ["Pu", "2d", 0, 0.5, 0.5], ["Pu", "4e", 0.25, 0.25, 0], ["O", "4g", 0, 0.2477, 0], ["O", "4i", 0.2793, 0, 0.4904], ["O", "8j", 0.1039, 0.1157, 0.7268], ["O", "8j", 0.1447, 0.3662, 0.7906]], "relaxed_in": "r²SCAN", "starting_structure": "a calculated one from the Alexandria database"}, "values": {"band_gap_eV": 1.56, "gap_type": null, "least_direct_gap_eV": null, "band_gap_with_spin_orbit_eV": null}, "ground_state": {"method": "r²SCAN", "program": "dft", "energy_above_hull_meV_per_atom": 115, "band_gap_eV": 0.21, "band_gap_with_spin_orbit_eV": 0.2, "magnetic_order": "ferromagnetic"}, "notes_on_the_results": {"notes": ["HSE06 with spin–orbit coupling isn't set up here for magnets. The change that the coupling makes in r²SCAN would leave a gap of 1.56 eV, but what it does to this partly filled shell there needn't hold in HSE06.", "The remaining notes are on the crystal's structure and ground state.", "The crystal's relaxation began in space group Im-3m with 17 atoms in the primitive cell, and didn't keep that symmetry.", "The ground state's moments on plutonium are the spins alone, without the orbital moments that spin–orbit coupling brings. The real moments on plutonium, and their order, may be quite different, or they may vanish."]}, "run_times": {"this_property": ["HSE06 single point with band energies, 2 runs (17 atoms, 3×3×3 k-mesh, bands at 6 k-points, spin-polarised): 9.2 to 16 min each on 16 vCPUs.", "PBEsol+U single point, 6 runs (17 atoms, 2×2×2 k-mesh, spin-polarised): 33 s to 3.2 min each on 4 vCPUs (Intel Xeon), summing to 7.0 min.", "PBEsol+U search for the lowest filling of the orbitals (17 atoms, 2×2×2 k-mesh, spin-polarised, light settings): 11 min on 4 vCPUs (Intel Xeon).", "Together these used 7.8 vCPU-hours."]}}